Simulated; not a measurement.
{"formula": "Ca8Pd2Sn", "space_group": "C2/m", "property": "orbital make-up of the electronic states", "method": {"name": "r²SCAN, with Löwdin's projections of the states", "program": "our DFT code", "known_error": "In our tests on 61 crystals, our DFT code and VASP agreed within 0.05 eV on a centre and 1 point on a share nine times in ten, but another choice of orbitals often changes a share by 10 to 60% of itself, and typically moves a centre by 0.1 eV, or by 0.3 for an early metal's d and 0.7 for a metal's p."}, "notes": ["Our DFT code projects the states on free atoms' orbitals, made orthogonal by Löwdin's method, and our own script averages over energy, so counts and shares are approximate.", "A shell's centre is the mean energy of the middle 80% of its filled states, over all its element's atoms, and its marks are the means around their 10% and 90% points. Its count includes its share of the bonds, so a formally empty shell has one too.", "Energies are from the Fermi level, and states are counted down to −12 eV, or −17 for Sn 5s and Sn 5p. A shell may have gaps between its marks, so its centre is a mean and needn't be a level. Weight in a distant band can pull a mark far out, and the centre too.", "Densities of states are of both spins, and are converged to about 5%, except beside narrow peaks and in dips. Those at the Fermi level are averaged over about 0.1 eV, so beside a steep edge they take in its tail.", "The rest of the states lies in shells that aren't named, such as most elements' outer s, or in no orbital, as between the atoms. Most metals' empty p shells aren't projected on, so their neighbours' counts and shares take in part of that weight.", "The empty d shell of Ca is projected on for the shares, and not for the counts.", "The d shell of Ca is wide enough to take in part of the neighbours' states, so its weight at the Fermi level can be too high.", "These states are calculated without spin–orbit coupling, which would split Sn 5p."], "structure": {"cell": {"a": 9.272, "b": 13.584, "c": 5.602, "beta": 103.86}, "sites": [["Ca", "4g", 0, 0.243, 0], ["Ca", "4i", 0.3754, 0, 0.1941], ["Ca", "8j", 0.1944, 0.1321, 0.5813], ["Pd", "4h", 0, 0.3167, 0.5], ["Sn", "2a", 0, 0, 0]], "relaxed_in": "r²SCAN", "starting_structure": "a calculated one from the Alexandria database"}, "values": {"filled_shells": {"Pd 4d": {"electrons_per_atom": 9.7, "centre_eV": -3.05, "lower_mark_eV": -3.2, "upper_mark_eV": -2.9}, "Sn 5s": {"electrons_per_atom": 1.8, "centre_eV": -7.09, "lower_mark_eV": -7.3, "upper_mark_eV": -4.4}, "Sn 5p": {"electrons_per_atom": 4.4, "centre_eV": -1.69, "lower_mark_eV": -2.8, "upper_mark_eV": -0.6}}, "states_at_the_fermi_level_per_eV_per_atom": 0.49, "mean_states_per_eV_per_atom_in_ranges_from_the_fermi_level": {"−1.5 to 0 eV": 0.5, "−0.3 to 0 eV": 0.47, "0 to 0.3 eV": 0.55, "0 to 1.5 eV": 0.92}, "shares_at_the_fermi_level_percent": {"Ca 3d": 60, "Sn 5p": 5, "Pd 4d": 2, "the rest": 32}, "states_at_the_fermi_level_per_eV_per_atom_of_its_element": {"Ca 3d": 0.4, "Pd 4d": 0.058, "Sn 5s": 0.015, "Sn 5p": 0.29}}, "ground_state": {"method": "r²SCAN", "program": "our DFT code", "energy_above_hull_meV_per_atom": 78, "magnetic_order": "none"}, "notes_on_the_results": {"notes": ["Within 1.5 eV of the Fermi level the density of states, per eV and atom and averaged over about 0.1 eV, is highest (1.30) at the upper end of that range. Within 1.5 eV of the Fermi level it is lowest (0.29) at the lower end of that range."]}, "run_times": {"this_property": ["Our DFT code, r²SCAN single point with density of states, 2 runs (11 atoms, 175 k-points, 972-point k-mesh for the density of states): 32 to 80 s each on 16 vCPUs.", "Of these, the runs added for the analysis of the shells (methods run: r²SCAN) used 21 vCPU-minutes.", "Of these, the runs added for the analysis of the Fermi level (methods run: r²SCAN) used 8.5 vCPU-minutes.", "A calculation may also rest on runs that weren't added for it."]}}